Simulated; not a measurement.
{"series": "Ru(cyclo[C(CHCH3)CHCHCHCHCH])(chd)* (chd is 1,3-cyclohexadiene, C6H8), on the clean faces of conductors", "what_changes": "the face", "about": "These values are gathered from the members' own records, and the series may have further members that aren't given here. A pair of members is compared in the methods that have both. The methods disagree on it if two put it in opposite orders, each by more than any stated margin, and it's otherwise too close to tell if one is within that margin. Signs are counted likewise. A percentage is null where the mean size is within the margin. Agreement between methods doesn't show that they're right.", "quantities": [{"quantity": "the energy of Ru(solid) + 14 CH4(g) → Ru(cyclo[C(CHCH3)CHCHCHCHCH])(chd)* + 19.5 H2(g), in eV", "methods_and_checks": ["Plane-wave PAW DFT. rev-vdW-DF2 made the structures and vibrations, from starts that learned potentials proposed, and r²SCAN+rVV10, optB88-vdW and RPBE are single points on those structures. optB88-vdW is close kin to rev-vdW-DF2, so their agreement shows little, and RPBE has no dispersion, so it binds large fragments too weakly. A star marks what is adsorbed. Each fragment is alone in its cell on a clean face, where a film that grows is crowded and rough. Energies are electronic, with no zero-point energy unless they say so. Against 9 binding energies of H, O and small molecules on Ru, Rh and Ir, derived from measurements, the mean absolute error was 0.33 eV (29% of the mean size) in rev-vdW-DF2, 0.49 (43%) in r²SCAN+rVV10, 0.33 (29%) in optB88-vdW and 0.29 (25%) in RPBE. In rev-vdW-DF2, all of them were too strong. RPBE's error is mostly that of NH₃ and two alkanes, which it binds too weakly or not at all. In rev-vdW-DF2, 7 differences between them of over 0.2 eV (0.61 on average) were 25% off, and 100% had the right sign. So rev-vdW-DF2 missed our pass mark (0.2 eV and 25%, with differences under 50% off and 85% right in sign). Trends between faces are barely tested. No measured case had a halogen, a precursor or a large ligand, or was on Mo or a compound. In all 26 whole reactions that were checked against tabulated enthalpies (of metal halides, carbonyls and RuO₄), all four methods put the way from the gaseous precursor to the film too far uphill, by a mean 1.6 to 1.9 eV a molecule (47% to 57% of the mean size). Their spread doesn't show this error, and how it's shared among the steps is unknown."], "members": [{"member": "Ru(0001)", "note": "It has a ring that lies on the slab, and holds its Ru by only one carbon, so it's well on the way to splitting.", "rev-vdW-DF2": 10.86, "r²SCAN+rVV10": 12.07, "optB88-vdW": 11.02, "RPBE": 16.37}, {"member": "Ru(10-11)", "note": "It has a ring that lies on the slab, and holds its Ru by only one carbon, so it's well on the way to splitting.", "rev-vdW-DF2": 9.88, "r²SCAN+rVV10": 11.06, "optB88-vdW": 10.02, "RPBE": 15.32}], "agreement": {"margin": 0.05, "all methods but RPBE": {"on_each_member's_sign": {"agree": 2, "disagree": 0}, "on_each_pair's_order": {"agree": 1, "disagree": 0}}, "all methods": {"on_each_member's_sign": {"agree": 2, "disagree": 0}, "on_each_pair's_order": {"agree": 1, "disagree": 0}}, "r²SCAN+rVV10 against rev-vdW-DF2": {"on_each_member's_sign": {"agree": 2, "disagree": 0}, "on_each_pair's_order": {"agree": 1, "disagree": 0}, "mean_difference": 1.2, "mean_absolute_difference_as_percent_of_the_mean_size": 11.5, "mean_absolute_difference_in_changes_between_members_as_percent_of_their_mean_size": 3.1}, "optB88-vdW against rev-vdW-DF2": {"on_each_member's_sign": {"agree": 2, "disagree": 0}, "on_each_pair's_order": {"agree": 1, "disagree": 0}, "mean_difference": 0.15, "mean_absolute_difference_as_percent_of_the_mean_size": 1.4, "mean_absolute_difference_in_changes_between_members_as_percent_of_their_mean_size": 2.0}, "RPBE against rev-vdW-DF2": {"on_each_member's_sign": {"agree": 2, "disagree": 0}, "on_each_pair's_order": {"agree": 1, "disagree": 0}, "mean_difference": 5.48, "mean_absolute_difference_as_percent_of_the_mean_size": 52.8, "mean_absolute_difference_in_changes_between_members_as_percent_of_their_mean_size": 7.1}}}]}